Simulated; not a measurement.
{"formula": "Rb2HgGeO4", "space_group": "I-4", "property": "relaxed structure and formation energy", "method": {"name": "r²SCAN", "program": "dft", "known_error": "On oxides and halides in our tests, it missed measured formation enthalpies by 0.07 eV per atom and volumes by 1% on average. Its competing phases and elements may have used any of our builds. Put on one zero, their energies agreed within 0.13 meV per atom in nine of ten, but about one magnetic run in fifty ended in another state."}, "notes": ["A learned potential took the relaxation's first steps, and DFT finished it. No distortion of lower symmetry was looked for, except any that an order of spins or orbitals brings, so the crystal may be unstable against one.", "The values with spin–orbit coupling rest on a further run, with no atom moved. All the others leave it out.", "The hull is built from a list of measured and predicted phases of these elements, in the same method. Most of those were relaxed by a learned potential and then loosely by DFT, which in a few left the potential's cell as it was.", "A label such as Rb1 counts that element's sites, in the structure's order.", "Our list of phases has no other structure of this formula, so none was compared.", "The gap in r²SCAN is typically 20 to 30% too narrow, by our tests."], "values": {"formation_energy_eV_per_atom": -1.499, "energy_above_hull_meV_per_atom": 24, "cohesive_energy_eV_per_atom": 3.65, "band_gap_eV": 1.99, "gap_is_direct": false, "least_direct_gap_eV": 2.04, "density_g_per_cm3": 5.85, "volume_Å3_per_atom": 18.04, "magnetic_order": "none", "formation_energy_with_spin_orbit_eV_per_atom": -1.498, "band_gap_with_spin_orbit_eV": 1.95, "least_direct_gap_with_spin_orbit_eV": 2.01, "dimensions_of_bonding": 3, "is_polar": false, "nearest_neighbours_Å": {"Ge–O": 1.77, "Hg–O": 2.24, "Rb–O": 2.74}, "neighbours": {"Rb1": "8 O (4 at 2.74 and 4 at 3.49 Å)", "Rb2": "8 O (4 at 3.08 and 4 at 3.18 Å)", "Hg": "4 O at 2.24 Å [HgO₄, with angles of 100 and 131°]", "Ge": "4 O at 1.77 Å [GeO₄ tetrahedron, angles 107 to 115°]", "O": "1 Ge at 1.77 Å, 1 Hg at 2.24 Å (Ge–O–Hg 129°) and 4 Rb (1 at 2.74 and 3 at 3.08 to 3.49 Å)"}, "shortest_distances_of_other_pairs_Å": {"Rb–Rb": 3.62, "Rb–Hg": 3.62, "Rb–Ge": 3.62, "Hg–Ge": 3.62}, "lowest_mixture_of_other_formulas": [{"formula": "Rb2GeO3", "space_group": "Pnma", "share_of_atoms": 0.75, "formation_energy_eV_per_atom": -1.896, "structure_is_by_analogy": true}, {"formula": "HgO", "space_group": "Pnma", "share_of_atoms": 0.25, "formation_energy_eV_per_atom": -0.403, "structure_is_from": "the Materials Project"}], "energy_above_that_mixture_meV_per_atom": 24}, "structure": {"cell": {"a": 6.197, "c": 7.517}, "sites": [["Rb", "2a", 0, 0, 0], ["Rb", "2c", 0, 0.5, 0.25], ["Hg", "2b", 0, 0, 0.5], ["Ge", "2d", 0, 0.5, 0.75], ["O", "8g", 0.1348, 0.3006, 0.6236]], "relaxed_in": "r²SCAN", "before_relaxation": {"source": "a calculated one from the Alexandria database", "space_group": "I-4", "cell": {"a": 6.245, "c": 7.82}, "sites": [["Rb", "2a", 0, 0, 0], ["Rb", "2c", 0, 0.5, 0.25], ["Hg", "2b", 0, 0, 0.5], ["Ge", "2d", 0, 0.5, 0.75], ["O", "8g", 0.1371, 0.3003, 0.6269]]}}, "notes_on_the_results": {"notes": ["Through its 4 O, Hg shares corners with 4 Ge. Through its 4 O, Ge shares corners with 4 Hg. That count leaves out Rb.", "The formation energy is relative to bcc Rb, solid Hg, diamond Ge and O₂ molecules.", "The Rb₂GeO₃ in the mixture lies 2 meV per atom below a measured form, which is in space group P2_1/c (COD 7222595).", "No moments survive from a start with parallel spins.", "The band gap is indirect, from a point near k = (0.77, 0.22, 0) to Γ. The least direct gap lies at Γ. Here k is in the reciprocal axes of the conventional cell."]}, "run_times": {"relaxation_and_ground_state": ["The learned potential PET-MAD, first guess at the structure, which DFT may not use (8 atoms): 12 s on 4 vCPUs (Intel Xeon).", "r²SCAN single point, 3 runs (8 atoms): from 7 s (4×4×4 k-mesh) to 22 s (288 k-points) on 4 vCPUs (Intel Xeon), summing to 41 s.", "r²SCAN relaxation (8 atoms, 4×4×4 k-mesh, 5 steps): 12 s on 4 vCPUs (Intel Xeon).", "r²SCAN single point with band energies, 3 runs (8 atoms, 4×4×4 k-mesh): from 8 s (bands at 15 k-points) to 29 s (bands at 76 k-points) on 4 vCPUs (Intel Xeon), summing to 46 s.", "r²SCAN+SOC single point with band energies (8 atoms, 4×4×4 k-mesh, bands at 11 k-points): 18 s on 4 vCPUs (Intel Xeon).", "Together these used 8.6 vCPU-minutes."]}}